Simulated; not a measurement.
{"formula": "MnFeI6", "space_group": "C2/m", "property": "band gap", "method": {"name": "HSE06, without phonons or spin–orbit coupling", "program": "dft", "known_error": "In our tests HSE06 left no gap in two magnets that are measured to have one of about 1 eV or more."}, "notes": ["The calculation keeps the crystal's symmetry, so it could miss a gap that needs orbitals or charges to order, or atoms to pair.", "The remaining notes are on the crystal's structure and ground state.", "r²SCAN+U+rVV10 can choose the wrong magnetic order, or give one to a crystal that really has none."], "caution": "The crystal's structure or ground state is in some doubt; see the notes after the results.", "structure": {"cell": {"a": 7.018, "b": 12.133, "c": 6.754, "beta": 96.98}, "sites": [["Mn", "2a", 0, 0, 0], ["Fe", "2c", 0, 0, 0.5], ["I", "4i", 0.321, 0, 0.2881], ["I", "8j", 0.1612, 0.1596, 0.761]], "relaxed_in": "r²SCAN+U+rVV10 (U = 1.7 eV on Mn and 2.5 eV on Fe)", "starting_structure": "a calculated one from the Alexandria database"}, "values": {"band_gap_eV": 0.0, "sizes_of_the_largest_moments_within_atomic_spheres_μB": {"Mn": 4.37, "Fe": 3.94, "I": 0.18}}, "ground_state": {"method": "r²SCAN+U+rVV10", "program": "dft", "energy_above_hull_meV_per_atom": 118, "band_gap_eV": 0.0, "band_gap_with_spin_orbit_eV": 0.0, "magnetic_order": "antiferromagnetic"}, "notes_on_the_results": {"notes": ["The remaining notes are on the crystal's structure and ground state.", "Against the structure on which the magnetic orders were first compared, the lowest one's relaxation strains the crystal by up to 6.4% and shifts atoms by up to 0.20 Å.", "The crystal comes out as a metal with its U, which suits insulators: a U favours moments, and an order of charges or orbitals that would open a gap can be missed.", "Spin–orbit coupling takes the ground state's density of states at the Fermi level from 0.66 to 0.52 per eV per atom."]}, "run_times": {"this_property": ["HSE06 single point with band energies, 2 runs (16 atoms, 24 k-points, bands at 10 k-points, spin-polarised): 1.8 to 2.2 min each on 32 vCPUs (Intel Xeon).", "PBEsol+U single point, 6 runs (16 atoms, 4 k-points, spin-polarised): 12 to 23 s each on 4 vCPUs (Intel Xeon), summing to 2.0 min.", "PBEsol+U search for the lowest filling of the orbitals (16 atoms, 4 k-points, spin-polarised, light settings): 25 s on 4 vCPUs (Intel Xeon).", "Together these used 2.3 vCPU-hours."]}}